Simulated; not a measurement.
{"formula": "YCuSb2", "space_group": "P4/nmm", "property": "surface energy and work function", "of": {"face": "(0 0 1)", "termination": "half a plane of Sb, with Y at 2.50 Å beneath it as cut"}, "method": {"name": "r²SCAN on a slab", "program": "dft", "known_error": "In our r²SCAN tests, work functions were 0.2 eV too low on average and up to 0.7 (37 faces of 16 crystals), and five elements' mean surface energies within 21% of measurement; compounds' are untested."}, "notes": ["The surface stress is rough: in our test on one face of a metal, it went from 0.8 to 1.9 N/m with the mesh and the thickness.", "The cut leaves half of one plane on each side, and a face that ends in a whole plane can have very different values.", "The cut breaks 22.1 Y–Sb (3.28 Å) and 11.0 Sb–Sb (3.01 Å) bonds per nm², for the two new faces together.", "The slab is bare and stoichiometric. A learned potential (PET-OMat) chose its cut and starting positions, from which r²SCAN relaxed it. A reconstruction may have been missed, and no other thickness was tried.", "The values leave out spin–orbit coupling."], "values": {"surface_energy_J_per_m2": 0.69, "work_function_eV": 4.8, "tensile_surface_stress_averaged_over_directions_N_per_m": 0.3, "outer_atoms_move_out_from_slab_middle_A": {"Sb": {"least": -0.3, "greatest": 0.07}}}, "structure": {"origin_choice": 2, "cell": {"a": 4.256, "c": 10.103}, "sites": [["Y", "2c", 0.25, 0.25, 0.2523], ["Cu", "2a", 0.75, 0.25, 0], ["Sb", "2b", 0.75, 0.25, 0.5], ["Sb", "2c", 0.25, 0.25, 0.8426]], "relaxed_in": "r²SCAN", "starting_structure": "a calculated one from the Materials Project", "slab": {"atoms": 32, "thickness_A": 20.2, "surface_cell": {"a": 4.26, "b": 8.51, "gamma": 90.0}}}, "ground_state": {"method": "r²SCAN", "program": "dft", "energy_above_hull_meV_per_atom": 0, "magnetic_order": "none"}, "notes_on_the_results": {"notes": ["Another cut of this face gives 0.93 J/m², as the mean of its two sides."]}, "run_times": {"this_property": ["The learned potential PET-OMat, first guess at the structure, which DFT may not use (8 atoms): 9 s on 4 vCPUs (AMD EPYC).", "The learned potential PET-OMat, screening and relaxations of candidate slabs, 3 runs (at most 112 atoms): from 20 s (1 face) to 2.3 min (12 faces) on 16 vCPUs, summing to 3.1 min.", "r²SCAN relaxation in a fixed cell, 4 runs (cell with vacuum): from 16 s (16 atoms, 81 k-points, 4 steps) to 60 s (32 atoms, 45 k-points, 6 steps) on 16 vCPUs (AMD EPYC), summing to 2.9 min.", "r²SCAN single point, 5 runs: from 17 s (16 atoms, 169 k-points, cell with vacuum) to 49 s (32 atoms, 91 k-points, cell with vacuum) on 16 vCPUs (AMD EPYC), summing to 2.7 min.", "r²SCAN single point, 3 runs (8 atoms): from 29 s (1,183 k-points) to 69 s (1,248 k-points) on 4 vCPUs (AMD EPYC), summing to 2.8 min.", "Together these used 2.5 vCPU-hours.", "These runs were for 4 cuts of its faces together."]}}